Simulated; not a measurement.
{"formula": "Y6Al2Bi", "space_group": "Immm", "property": "relaxed structure and formation energy", "method": {"name": "r²SCAN", "program": "our DFT code", "known_error": "On alloys and other crystals with few anions or none in our tests, it missed measured formation enthalpies by 0.05 eV per atom and volumes by 1.5% on average. Its competing phases and elements may have used any of our builds. Put on one zero, their energies agreed within 0.13 meV per atom in nine of ten, but about one magnetic run in fifty ended in another state."}, "notes": ["A learned potential took the relaxation's first steps, and DFT finished it. No distortion of lower symmetry was looked for, except any that an order of spins or orbitals brings, so the crystal may be unstable against one.", "The values with spin–orbit coupling rest on a further run, with no atom moved and the spins started along c. All the others leave it out. In our tests on six compounds, our DFT code and VASP differed by 0.01 eV per atom on average in the coupling's effect on the formation energy.", "The hull is built from a list of measured and predicted phases of these elements, in the same method. Most of those were relaxed by a learned potential and then loosely by DFT, which in a few left the potential's cell as it was.", "In our tests the cohesive energies of 22 transition metals missed by 0.4 eV per atom on average, and a compound carries its elements' errors in proportion.", "Without spin–orbit coupling, which lowers free atoms of Tl, Pb, Bi and Po, the cohesive energy is too high.", "The states at the Fermi level are averaged over about 0.1 eV.", "A label such as Y1 counts that element's sites, in the structure's order.", "The formation energy is relative to hcp Y (ferromagnetic in r²SCAN, unlike the real metal; the moments lower that metal by about 40 meV per Y atom), fcc Al and rhombohedral Bi.", "Our list of phases has no other structure of this formula, so none was compared.", "r²SCAN can give a metal moments that are too large, or that the real one lacks, and can choose the wrong order."], "values": {"formation_energy_eV_per_atom": -0.431, "energy_above_hull_meV_per_atom": 61, "cohesive_energy_eV_per_atom": 4.23, "band_gap_eV": 0.0, "states_at_fermi_level_per_eV_per_atom": 0.67, "unenhanced_sommerfeld_coefficient_mJ_per_K2_per_mol_of_atoms": 1.58, "density_g_per_cm3": 5.11, "volume_Å3_per_atom": 28.75, "magnetic_order": "antiferromagnetic", "kind_of_order_is_decided_in_this_method": true, "net_moment_μB_per_formula_unit": 0.0, "formation_energy_with_spin_orbit_eV_per_atom": -0.42, "band_gap_with_spin_orbit_eV": 0.0, "states_at_fermi_level_with_spin_orbit_per_eV_per_atom": 0.67, "dimensions_of_bonding": 3, "is_polar": false, "nearest_neighbours_Å": {"Al–Al": 2.61, "Y–Al": 2.98, "Y–Bi": 3.28}, "neighbours": {"Y1": "3 Al (1 at 2.98 and 2 at 3.09 Å), 1 Bi at 3.52 Å and 6 Y (2 at 3.55, 2 at 3.61 and 2 at 3.66 Å)", "Y2": "2 Al at 3.06 and 3.28 Å, 2 Bi at 3.28 and 3.45 Å and 9 Y at 3.55 to 3.84 Å", "Y3": "3 Al (2 at 3.08 and 1 at 3.20 Å), 2 Bi at 3.31 and 3.65 Å and 7 Y at 3.64 to 3.84 Å", "Al1": "1 Al at 2.75 Å, 8 Y (2 at 3.06, 4 at 3.09 and 2 at 3.20 Å) and 1 Bi at 3.43 Å", "Al2": "1 Al at 2.61 Å and 8 Y (2 at 2.98, 4 at 3.08 and 2 at 3.28 Å)", "Bi1": "8 Y (4 at 3.28 and 4 at 3.31 Å) and 2 Al at 3.43 Å", "Bi2": "12 Y (4 at 3.45, 4 at 3.52 and 4 at 3.65 Å) [icosahedron]"}, "lowest_mixture_of_other_formulas": [{"formula": "Y5Al2Bi2", "space_group": "Cmce", "share_of_atoms": 0.5, "formation_energy_eV_per_atom": -0.76, "structure_is_from": "Alexandria"}, {"formula": "Y2Al", "space_group": "Pnma", "share_of_atoms": 0.333, "formation_energy_eV_per_atom": -0.336, "structure_is_from": "the Materials Project"}, {"formula": "Y", "share_of_atoms": 0.167}], "energy_above_that_mixture_meV_per_atom": 61}, "structure": {"cell": {"a": 9.603, "b": 9.743, "c": 11.062}, "sites": [["Y", "8l", 0, 0.2002, 0.1777], ["Y", "8m", 0.3006, 0, 0.2405], ["Y", "8n", 0.3103, 0.2837, 0], ["Al", "4e", 0.1431, 0, 0], ["Al", "4i", 0, 0, 0.3819], ["Bi", "2b", 0, 0.5, 0.5], ["Bi", "2d", 0.5, 0, 0.5]], "relaxed_in": "r²SCAN", "before_relaxation": {"source": "a calculated one from the Alexandria database", "space_group": "Immm", "cell": {"a": 9.614, "b": 9.814, "c": 10.957}, "sites": [["Y", "8l", 0, 0.2, 0.1799], ["Y", "8m", 0.2956, 0, 0.2411], ["Y", "8n", 0.3133, 0.2786, 0], ["Al", "4e", 0.142, 0, 0], ["Al", "4i", 0, 0, 0.382], ["Bi", "2b", 0, 0.5, 0.5], ["Bi", "2d", 0.5, 0, 0.5]]}}, "run_times": {"relaxation_and_ground_state": ["The learned potential PET-MAD, first guess at the structure, which DFT may not use (18 atoms): 11 s on 4 vCPUs (AMD EPYC).", "Our DFT code, r²SCAN single point, 2 runs (18 atoms): 11 s (72 k-points, light settings) and 61 s (3×3×3 k-mesh, spin-polarised) on 4 vCPUs.", "Our DFT code, r²SCAN single point, 20 runs (spin-polarised): from 9 s (18 atoms, 72 k-points, light settings) to 2.5 min (36 atoms, 32 k-points, light settings) on 16 vCPUs, summing to 21 min.", "Our DFT code, r²SCAN relaxation, 2 runs (spin-polarised, 5 steps): 31 s (18 atoms, 72 k-points) and 95 s (36 atoms, 36 k-points) on 16 vCPUs.", "Our DFT code, r²SCAN single point with band energies (36 atoms, 96 k-points, bands at 72 k-points, spin-polarised): 2.0 min on 16 vCPUs (Intel Xeon).", "Our DFT code, r²SCAN single point with density of states (36 atoms, 3×3×3 k-mesh, 6×6×6 k-mesh for the density of states, spin-polarised): 74 s on 16 vCPUs (Intel Xeon).", "Our DFT code, r²SCAN+SOC single point with density of states (36 atoms, 3×3×3 k-mesh, 6×6×6 k-mesh for the density of states): 4.1 min on 16 vCPUs (AMD EPYC).", "Together these used 8.2 vCPU-hours."]}}